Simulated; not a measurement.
{"formula": "Y5Sb4S", "space_group": "I4/m", "property": "orbital make-up of the electronic states", "method": {"name": "r²SCAN+rVV10, with Löwdin's projections of the states", "program": "our DFT code", "known_error": "In our tests on 61 crystals, our DFT code and VASP agreed within 0.05 eV on a centre and 1 point on a share nine times in ten, but another choice of orbitals often changes a share by 10 to 60% of itself, and typically moves a centre by 0.1 eV, or by 0.3 for an early metal's d and 0.7 for a metal's p."}, "notes": ["Our DFT code projects the states on free atoms' orbitals, made orthogonal by Löwdin's method, and our own script averages over energy, so counts and shares are approximate.", "A shell's centre is the mean energy of the middle 80% of its filled states, over all its element's atoms, and its marks are the means around their 10% and 90% points. Its count includes its share of the bonds, so a formally empty shell has one too.", "Energies are from the Fermi level, and states are counted down to −17 eV. A shell may have gaps between its marks, so its centre is a mean and needn't be a level. Weight in a distant band can pull a mark far out, and the centre too.", "Densities of states are of both spins, and are converged to about 5%, except beside narrow peaks and in dips. Those at the Fermi level are averaged over about 0.1 eV, so beside a steep edge they take in its tail.", "The rest of the states lies in shells that aren't named, such as most elements' outer s, or in no orbital, as between the atoms. Most metals' empty p shells aren't projected on, so their neighbours' counts and shares take in part of that weight.", "The d shell of Y is wide enough to take in part of the neighbours' states, so its weight in the filled states and at the Fermi level can be too high.", "These states are calculated without spin–orbit coupling, which would split Sb 5p."], "structure": {"cell": {"a": 9.569, "c": 6.084}, "sites": [["Y", "2a", 0, 0, 0], ["Y", "8h", 0.2115, 0.4015, 0], ["Sb", "8h", 0.0954, 0.6989, 0], ["S", "2b", 0, 0, 0.5]], "relaxed_in": "r²SCAN+rVV10", "starting_structure": "a calculated one from the Alexandria database"}, "values": {"filled_shells": {"Y 4d": {"electrons_per_atom": 2.0, "centre_eV": null, "lower_mark_eV": null, "upper_mark_eV": -1.1}, "Sb 5s": {"electrons_per_atom": 1.5, "centre_eV": -9.68, "lower_mark_eV": -10.2, "upper_mark_eV": -8.8}, "Sb 5p": {"electrons_per_atom": 3.9, "centre_eV": -2.8, "lower_mark_eV": -4.2, "upper_mark_eV": -1.6}, "S 3p": {"electrons_per_atom": 4.8, "centre_eV": -4.79, "lower_mark_eV": -5.2, "upper_mark_eV": -3.4}}, "states_at_the_fermi_level_per_eV_per_atom": 0.21, "mean_states_per_eV_per_atom_in_ranges_from_the_fermi_level": {"−1.5 to 0 eV": 0.16, "−0.3 to 0 eV": 0.17, "0 to 0.3 eV": 0.26, "0 to 1.5 eV": 0.48}, "shares_at_the_fermi_level_percent": {"Y 4d": 79, "Sb 5p": 14, "S 3p": 1, "the rest": 5}, "states_at_the_fermi_level_per_eV_per_atom_of_its_element": {"Y 4d": 0.33, "Sb 5s": 0.002, "Sb 5p": 0.074, "S 3p": 0.031}}, "ground_state": {"method": "r²SCAN+rVV10", "program": "our DFT code", "energy_above_hull_meV_per_atom": 23, "magnetic_order": "none"}, "notes_on_the_results": {"notes": ["Part of Y 4d lies far down, among the s bands, which pull its lower mark down to −8.3 eV, and can pull its centre too, which comes out at −3.22 eV, so neither is given as a value.", "Within 1.5 eV of the Fermi level the density of states, per eV and atom and averaged over about 0.1 eV, is highest (0.87) at the upper end of that range. Within 1.5 eV of the Fermi level it is lowest (0.093) at −0.85 eV."]}, "run_times": {"this_property": ["Our DFT code, r²SCAN+rVV10 single point with density of states (10 atoms, 7×7×7 k-mesh, 13×13×13 k-mesh for the density of states): 38 s on 16 vCPUs (AMD EPYC)."]}}